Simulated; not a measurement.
{"title": "The residual resistivity of Mo (bcc) with Sb on sites of Mo, 3.0 for each 100 of all its sites", "composition, at.%": {"Mo": 97.0, "Sb": 3.0}, "the perfect crystal": "Mo (bcc), Im-3m (229)", "series": ["The residual resistivity of Mo (bcc) with Sb on sites of Mo", "The residual resistivity of Mo (bcc) with defects, about 3 for each 100 of all the crystal's sites", "The residual resistivity of metals with Sb on sites of the host, about 3 for each 100 of all the crystal's sites"], "method": "The Kubo–Greenwood formula, summed by our own script on the levels and velocities of plane-wave PAW DFT in VASP 6.6.1, in r²SCAN, PBEsol and LDA, all on structures that PBEsol relaxed at 400 eV on 2×2×2 k-points. Each method has one self-consistent run on each cell, on 8 other inequivalent k-points, at 400 eV, with a Gaussian smearing of 0.1 eV and the PBE PAW datasets Mo and Sb. The runs have no spin, and no moments were tried. A periodic cell conducts perfectly by itself, so each one's conductivity, as a mean over directions, was summed with an added scattering rate η of 0.1 to 0.5 eV (a Lorentzian's half width), and fitted to 1/(ρ + aη) + cη. The result is the cells' mean ρ, and the extrapolation is our own. The atoms are at rest, so it leaves out phonons, as well as grain boundaries, surfaces, spin–orbit coupling and localisation beyond the cell.", "structures found by": "Three supercells of different shapes each had 200 Mo sites. In each, 6 random Mo atoms were replaced by Sb. Each cell was shaken and relaxed on the learned potential PET-MAD, and PBEsol then relaxed its atoms and its cell. The disorder is frozen in, and wasn't annealed. We didn't calculate whether the crystal would hold so much, or would hold it in this form, so a real film may instead have other defects, clusters or a second phase.", "our tests": "We compared about 680 of our results with about 3 defects for each 100 sites, in PBEsol, with the dilute limit by another method and program, which they needn't match exactly. In hosts with ample carriers, about 530 defects with no spin gave a median of 0.99 times that limit, with four fifths between 0.78 and 1.22 times, and all between 0.3 and 2.5. Another 70 weak scatterers, whose limit is under 5 µΩ·cm, gave 0.8 to 2.3 times, and 34 that were run with spin 0.2 to 1.9. In semimetals and other hosts with few carriers, 46 gave 0.1 to 3.3 times. That leaves out the cases that we call unresolved and ten whose guests lay in another place, and no larger amount was compared. The functionals share these errors, so their spread is no bound on them.", "lab check": "This method narrowly passed its lab check on crystals. r²SCAN (or PBEsol, for three with moments) was off by a factor of 1.32 on average, where our limit for passing is 1.35, against the measured residual resistivities of 21 crystals with 2 to 26% of vacancies or solutes. It gave 0.6 to 1.3 times the measured value, but 3.5 times for one nitride whose perfect crystal is unstable. It put in the right order all ten pairs that differ only in amount, and whose measured values differ by over 20%. None had interstitials or exchanged atoms, and none was of NiAl, TiN, Ru, Mo, Rh or Ir.", "results": {"r²SCAN": {"the residual resistivity, in µΩ·cm": 23.8, "the same from each cell alone, µΩ·cm": [26.2, 22.3, 22.8], "the same from η of 0.2 to 0.6 eV, µΩ·cm": 25.8, "the same for the perfect crystal, which should give zero, µΩ·cm": 0.1, "states at the Fermi level, per eV and atom": 0.52, "the perfect crystal's states there": 0.52}, "PBEsol": {"the residual resistivity, in µΩ·cm": 23.1, "the same from each cell alone, µΩ·cm": [25.6, 21.6, 22.1], "the same from η of 0.2 to 0.6 eV, µΩ·cm": 25.1, "the same for the perfect crystal, which should give zero, µΩ·cm": 0.1, "states at the Fermi level, per eV and atom": 0.57, "the perfect crystal's states there": 0.57}, "LDA": {"the residual resistivity, in µΩ·cm": 23.0, "the same from each cell alone, µΩ·cm": [25.2, 21.5, 22.2], "the same from η of 0.2 to 0.6 eV, µΩ·cm": 24.9, "the same for the perfect crystal, which should give zero, µΩ·cm": 0.1, "states at the Fermi level, per eV and atom": 0.57, "the perfect crystal's states there": 0.57}}, "the methods' range, as % of their mean": 3, "the resistivity over the number of defects for each 100 of all the sites, µΩ·cm": {"r²SCAN": 7.9, "PBEsol": 7.7, "LDA": 7.7}, "each element's rough share of the states at the Fermi level within the atoms' spheres, in r²SCAN, %": {"Mo": 99, "Sb": 1}, "the relaxed cells, in PBEsol": {"density, g/cm³": 10.5, "the perfect crystal's density, g/cm³": 10.5, "swelling over the perfect crystal with as many sites, % by volume (unsure by 0.5 points or more)": 0.8, "the largest principal strain of any cell against the perfect crystal, at equal volumes, % (unsure by up to 2 points)": 0.1, "rms move of the atoms from their sites, Å": 0.04, "shortest and typical distance from an atom of the first element to the nearest of the second, Å": {"Sb–Sb": [2.97, 5.3], "Sb–Mo": [2.69, 2.76], "Mo–Mo": [2.59, 2.68]}}, "the first cell": {"vectors, Å": [[-3.126, -6.256, -12.519], [3.126, -12.517, 6.262], [-14.093, -1.568, 4.703]], "atoms, Å": [["Mo", -9.43, -18.74, -3.12], ["Mo", -7.82, -17.19, -4.71], ["Mo", -6.26, -15.64, -6.25], ["Mo", -6.22, -18.72, -3.1], ["Mo", -4.68, -17.19, -4.69], ["Mo", -3.13, -15.64, -6.26], ["Mo", -1.57, -14.08, -7.82], ["Mo", -1.56, -17.21, -4.69], ["Mo", -14.09, -14.09, -4.67], ["Mo", -12.53, -12.53, -6.22], ["Mo", -14.1, -17.21, -1.56], ["Mo", -12.54, -15.65, -3.13], ["Mo", -10.97, -14.1, -4.69], ["Mo", -9.43, -12.56, -6.29], ["Mo", -7.81, -10.95, -7.82], ["Mo", -6.26, -9.39, -9.39], ["Mo", -4.7, -7.83, -10.95], ["Mo", -12.54, -18.79, 0.02], ["Mo", -11.0, -17.24, -1.59], ["Mo", -9.41, -15.66, -3.12], ["Mo", -7.82, -14.1, -4.69], ["Mo", -6.22, -12.56, -6.29], ["Mo", -4.69, -10.95, -7.83], ["Mo", -3.13, -9.39, -9.38], ["Mo", -7.78, -17.24, -1.59], ["Mo", -6.26, -15.64, -3.13], ["Mo", -4.68, -14.09, -4.7], ["Mo", -3.12, -12.52, -6.25], ["Mo", -1.56, -10.95, -7.83], ["Mo", -4.69, -17.21, -1.56], ["Mo", -3.14, -15.64, -3.12], ["Mo", -1.56, -14.08, -4.69], ["Mo", -0.01, -15.64, -3.13], ["Mo", -15.67, -9.38, -6.22], ["Mo", -14.14, -7.8, -7.76], ["Mo", -14.08, -10.95, -4.66], ["Mo", -12.54, -9.38, -6.23], ["Mo", -10.94, -7.81, -7.77], ["Mo", -14.09, -14.08, -1.55], ["Mo", -12.54, -12.52, -3.11], ["Mo", -10.96, -10.96, -4.67], ["Mo", -9.43, -9.35, -6.28], ["Mo", -7.81, -7.81, -7.82], ["Mo", -6.25, -6.25, -9.38], ["Mo", -12.54, -15.66, 0.02], ["Mo", -10.99, -14.05, -1.59], ["Mo", -9.44, -12.55, -3.1], ["Mo", -6.23, -9.35, -6.3], ["Mo", -4.7, -7.82, -7.83], ["Mo", -3.12, -6.25, -9.39], ["Mo", -11.0, -17.26, 1.61], ["Mo", -7.79, -14.06, -1.58], ["Mo", -6.22, -12.55, -3.1], ["Mo", -4.69, -10.94, -4.68], ["Mo", -3.13, -9.39, -6.26], ["Mo", -1.57, -7.82, -7.81], ["Mo", -7.79, -17.25, 1.61], ["Mo", -6.26, -15.66, 0.0], ["Mo", -4.68, -14.1, -1.57], ["Mo", -3.13, -12.52, -3.13], ["Mo", -1.58, -10.95, -4.7], ["Mo", -3.13, -15.65, 0.01], ["Mo", -1.57, -14.08, -1.57], ["Mo", -0.01, -12.51, -3.13], ["Mo", 0.0, -15.65, 0.0], ["Mo", -14.09, -7.83, -4.67], ["Mo", -12.53, -6.25, -6.24], ["Mo", -14.09, -10.96, -1.55], ["Mo", -12.54, -9.4, -3.13], ["Mo", -10.96, -7.82, -4.68], ["Mo", -9.39, -6.26, -6.25], ["Mo", -12.54, -12.51, 0.01], ["Mo", -10.97, -10.94, -1.54], ["Mo", -9.43, -9.35, -3.08], ["Mo", -7.82, -7.82, -4.68], ["Mo", -6.27, -6.25, -6.25], ["Mo", -4.7, -4.69, -7.82], ["Mo", -12.55, -15.64, 3.16], ["Mo", -11.0, -14.05, 1.61], ["Mo", -9.41, -12.52, 0.02], ["Mo", -7.83, -10.95, -1.57], ["Mo", -6.22, -9.35, -3.1], ["Mo", -4.68, -7.81, -4.7], ["Mo", -3.14, -6.27, -6.26], ["Mo", -9.4, -15.65, 3.14], ["Mo", -7.8, -14.05, 1.61], ["Mo", -6.3, -12.55, -0.02], ["Mo", -4.68, -10.96, -1.55], ["Mo", -3.12, -9.39, -3.13], ["Mo", -1.57, -7.82, -4.69], ["Mo", -6.26, -15.65, 3.14], ["Mo", -4.69, -14.08, 1.57], ["Mo", -3.1, -12.55, -0.04], ["Mo", -1.55, -10.96, -1.58], ["Mo", -14.09, -10.96, 1.57], ["Mo", -1.55, -14.1, 1.56], ["Mo", 0.01, -12.51, -0.01], ["Mo", 1.56, -14.08, 1.57], ["Mo", -15.66, -6.26, -3.13], ["Mo", -14.09, -7.83, -1.57], ["Mo", -12.53, -6.28, -3.1], ["Mo", -12.53, -9.4, 0.0], ["Mo", -10.95, -7.82, -1.56], ["Mo", -9.4, -6.25, -3.13], ["Mo", -7.81, -4.69, -4.69], ["Mo", -12.53, -12.51, 3.14], ["Mo", -10.95, -10.95, 1.57], ["Mo", -9.4, -9.4, 0.01], ["Mo", -7.83, -7.82, -1.55], ["Mo", -6.27, -6.25, -3.12], ["Mo", -4.69, -4.69, -4.69], ["Mo", -10.96, -14.08, 4.71], ["Mo", -9.41, -12.51, 3.15], ["Mo", -7.83, -10.94, 1.56], ["Mo", -6.31, -9.34, -0.03], ["Mo", -4.69, -7.81, -1.58], ["Mo", -3.14, -6.26, -3.13], ["Mo", -1.57, -4.69, -4.71], ["Mo", -9.42, -15.64, 6.24], ["Mo", -7.84, -14.08, 4.69], ["Mo", -6.3, -12.55, 3.16], ["Mo", -3.1, -9.34, -0.04], ["Mo", -1.58, -7.84, -1.57], ["Mo", -4.69, -14.08, 4.69], ["Mo", -3.1, -12.56, 3.16], ["Mo", -1.56, -10.95, 1.57], ["Mo", 0.0, -9.39, 0.0], ["Mo", -1.55, -14.08, 4.68], ["Mo", 0.0, -12.52, 3.13], ["Mo", 1.56, -10.96, 1.56], ["Mo", -14.09, -4.7, -1.56], ["Mo", -14.13, -7.86, 1.53], ["Mo", -12.53, -6.26, 0.01], ["Mo", -10.95, -4.69, -1.57], ["Mo", -12.54, -9.4, 3.14], ["Mo", -10.92, -7.87, 1.53], ["Mo", -9.39, -6.28, -0.02], ["Mo", -7.82, -4.71, -1.57], ["Mo", -6.26, -3.14, -3.14], ["Mo", -10.96, -10.97, 4.7], ["Mo", -9.41, -9.39, 3.13], ["Mo", -7.83, -7.82, 1.57], ["Mo", -6.26, -6.26, 0.0], ["Mo", -4.69, -4.69, -1.56], ["Mo", -3.14, -3.13, -3.13], ["Mo", -10.97, -14.08, 7.82], ["Mo", -9.41, -12.52, 6.27], ["Mo", -7.84, -10.95, 4.71], ["Mo", -6.31, -9.35, 3.17], ["Mo", -4.69, -7.82, 1.56], ["Mo", -3.14, -6.25, 0.01], ["Mo", -1.57, -4.7, -1.56], ["Mo", -7.88, -14.06, 7.81], ["Mo", -6.3, -12.47, 6.22], ["Mo", -4.69, -10.93, 4.69], ["Mo", -3.09, -9.35, 3.17], ["Mo", -1.56, -7.81, 1.57], ["Mo", -0.04, -6.3, 0.04], ["Mo", -3.07, -12.45, 6.21], ["Mo", -1.54, -10.94, 4.7], ["Mo", 0.02, -9.39, 3.13], ["Mo", 0.01, -12.51, 6.26], ["Mo", 1.57, -10.95, 4.7], ["Mo", -14.14, -4.66, 1.53], ["Mo", -10.97, -4.71, 1.49], ["Mo", -9.42, -3.15, -0.05], ["Mo", -12.53, -9.4, 6.28], ["Mo", -10.92, -7.87, 4.75], ["Mo", -9.39, -6.28, 3.14], ["Mo", -7.8, -4.74, 1.55], ["Mo", -6.21, -3.16, -0.06], ["Mo", -10.95, -10.96, 7.83], ["Mo", -9.4, -9.4, 6.27], ["Mo", -7.82, -7.84, 4.71], ["Mo", -6.28, -6.26, 3.13], ["Mo", -4.68, -4.72, 1.58], ["Mo", -3.13, -3.13, 0.0], ["Mo", -1.57, -1.55, -1.57], ["Mo", -9.42, -12.52, 9.4], ["Mo", -7.83, -10.95, 7.83], ["Mo", -6.28, -9.38, 6.28], ["Mo", -4.7, -7.81, 4.7], ["Mo", -3.14, -6.25, 3.13], ["Mo", -1.58, -4.69, 1.58], ["Mo", -0.05, -3.1, 0.04], ["Mo", -1.56, -7.82, 4.69], ["Mo", -0.01, -6.26, 3.15], ["Mo", -12.55, -3.13, 3.15], ["Mo", -12.55, -6.27, 6.29], ["Mo", -10.99, -4.73, 4.82], ["Mo", -7.8, -4.75, 4.75], ["Mo", -6.22, -3.15, 3.14], ["Mo", -4.67, -1.57, 1.55], ["Mo", -0.01, -18.77, -6.25], ["Sb", -7.83, -10.95, -4.69], ["Sb", -9.4, -15.65, 0.01], ["Sb", -4.7, -10.95, 1.57], ["Sb", -12.53, -6.27, 3.14], ["Sb", -9.47, -3.2, 3.2], ["Sb", -7.75, -1.49, 1.49]]}, "run_times": ["relaxations with the learned potential PET-MAD, and not DFT, 4 runs (200 atoms): 22 to 41 s each on 4 vCPUs (AMD EPYC, Intel Xeon).", "PBEsol relaxation, in VASP, 8 runs (200 atoms): 292 to 2,055 s each on 32 vCPUs (AMD EPYC, Intel Xeon).", "r²SCAN single point with optical matrix elements, in VASP, 6 runs (200 atoms): 2,181 to 3,027 s each on 32 vCPUs (AMD EPYC, Intel Xeon).", "PBEsol single point with optical matrix elements, in VASP, 6 runs (200 atoms): 1,168 to 2,806 s each on 32 vCPUs (AMD EPYC, Intel Xeon).", "LDA single point with optical matrix elements, in VASP, 6 runs (200 atoms): 1,130 to 3,396 s each on 32 vCPUs (AMD EPYC, Intel Xeon)."]}